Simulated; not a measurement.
{"material": "amorphous SiO₂/largely crystalline HfO₂ with an oxide layer of 50% Al and 50% La", "family": "dipole layers between amorphous silica and largely crystalline hafnia", "design": {"dopant": "Al", "codopant": "La", "share": 50}, "added_cations_1e14_per_cm2": {"Al": 3.63, "La": 3.63}, "method": "Learned potentials made this structure. NEP89 quenched the two films, and PET-MAD relaxed them, and then, with every mass set to 25 u, melted the middle of the stack at 5000 K, held it at 3200 K for 4.5 ps, cooled it to 1400 K in 9 ps and then to 100 K, and relaxed it. r²SCAN at 500 eV (PAW, Γ point, dipole correction) then relaxed it for up to 12 steps, towards 0.12 eV/Å. Atoms tagged 0 stayed where the potentials put them, and those tagged 2 moved as one body. The undoped stacks' and crystalline oxides' values were calculated beforehand in the DFT code, with the same PAW files. A threshold shift is the vacuum step of a blank, which is the same stack with a layer of HfO₂, less this stack's.", "check_against_measurements": "This method missed its check: for six elements, differences between mean shifts were 0.32 V off, where 0.25 was allowed and predicting no change gives 0.44. That supports a large change's direction, and not its size. The other quantities are unchecked. Measured with Al alone, in other stacks: +40 mV for each 10¹⁴/cm² (Suarez-Segovia et al., IEEE Electron Device Letters), and +0.12 V for 0.56 nm of its oxide (Zheng et al., IEEE Transactions on Electron Devices, 2022).", "limits": "There is no silicon channel, gate metal or fixed charge, and the layer was put at the interface by hand. The potentials have no explicit long-range electrostatics. PET-MAD's energies favour large dipoles more than r²SCAN's do, so it probably exaggerates differences between layers. The slab's free faces can set its gap. The melt's height is fixed by an assumed volume for each oxide, which the added thickness mostly repeats.", "note": "This is one small glass. Its step scatters from glass to glass by 0.6 to 1.2 V, depending on the layer, so only the mean of many is a prediction. A state's shares are as the DFT code divides it among the atoms, and another division would give other shares.", "zero_of_the_shifts": "The blank only adds HfO₂ to HfO₂, which should shift nothing, yet its vacuum step lies 0.26 ± 0.05 V from that of the stack with no layer, for an unknown cause. So the zero of these shifts is unsure by about that much, and those from the blank were mostly more negative than the measured ones.", "threshold_shift_of_all_cells_V": {"mean": -0.405, "standard_error": 0.08, "cells": 128, "mean_from_the_stack_with_no_layer": -0.14}, "r2SCAN": {"vacuum_step_hafnia_less_silica_eV": -0.347, "slab_gap_eV": 3.626, "highest_filled_state_shares": {"Si": 0.0, "O": 0.96, "Hf": 0.04, "La": 0.0, "Al": 0.0}, "lowest_empty_state_shares": {"Si": 0.0, "O": 0.11, "Hf": 0.04, "La": 0.85, "Al": 0.0}, "threshold_shift_V": -0.919, "largest_force_left_eV_per_angstrom": 0.09, "dopants": {"Al": {"effective_coordination_number": 4.25, "oxygen_bond_angstrom": 1.801, "share_of_its_oxygens_on_Si": 0.4, "share_of_its_oxygens_on_Hf": 0.53}, "La": {"effective_coordination_number": 5.48, "oxygen_bond_angstrom": 2.452, "share_of_its_oxygens_on_Si": 0.32, "share_of_its_oxygens_on_Hf": 0.8}}, "Si_O_Si_bridges": 41, "oxygens_on_one_Si": 14, "O_O_bonds": 0}, "structure_from_the_learned_potentials": {"cell_angstrom": [10.5, 10.5, 29.0], "elements": "Si O Si O O O O O O Si O O Si O O O Si O O O Si O O O Si O O O O O Si O Si Si Si Si Si Si O O O O O Si Si O O O Si O O Si O Si Si O O Si O Si O O O O Si O O O O O Si O O O O Hf O O O O Hf O O Hf O Hf Hf O O O O O Hf O Hf O Hf O Hf Hf Hf O Hf O Hf O Hf O Hf O O Hf O O Hf O Hf O O O O O O Hf Hf Hf Hf O O O O Hf O O O O O O O O O Hf O O La O O O La Al O O O Al O Al O La O La O O O Al", "tags": "11010110011110111000000011111010111100011100100100101001100110111001000112222112122212121111211211121212221122211211221112111221122222221111221211111111111111111111", "positions_angstrom": [[5.995, 1.953, 14.581], [9.334, 6.06, 12.92], [9.562, 9.841, 6.532], [5.38, 8.593, 12.187], [8.583, 8.67, 5.924], [0.776, 3.005, 14.068], [2.0, 1.809, 12.116], [3.155, 3.699, 8.087], [9.185, 4.072, 5.827], [3.432, 5.381, 11.569], [3.219, 0.699, 9.774], [3.233, 3.162, 14.151], [8.198, 7.599, 9.488], [2.905, 9.26, 7.819], [3.501, 8.731, 10.398], [6.358, 3.252, 10.375], [2.715, 9.708, 9.37], [1.441, 1.63, 7.522], [7.373, 2.01, 6.006], [2.531, 6.176, 7.537], [7.741, 3.559, 6.458], [5.068, 5.57, 7.816], [2.299, 7.861, 5.596], [6.284, 1.317, 8.278], [2.701, 1.941, 10.65], [1.568, 2.795, 9.841], [9.468, 8.55, 9.534], [4.04, 2.736, 11.029], [9.839, 10.39, 11.364], [8.574, 0.166, 7.549], [6.954, 8.924, 12.216], [7.752, 3.458, 8.114], [3.809, 8.439, 11.955], [7.146, 2.421, 9.219], [5.421, 3.276, 11.702], [8.562, 0.856, 11.428], [7.122, 0.737, 7.022], [2.515, 6.272, 5.919], [0.587, 4.054, 7.542], [7.541, 8.708, 13.662], [7.238, 10.391, 11.593], [3.453, 5.504, 9.967], [2.121, 0.061, 5.618], [1.067, 1.28, 5.954], [8.214, 5.167, 13.778], [4.037, 5.784, 5.442], [10.129, 0.573, 5.619], [1.166, 9.72, 9.71], [3.575, 5.255, 8.371], [0.416, 9.106, 7.043], [5.908, 2.382, 12.974], [7.108, 8.424, 6.623], [10.284, 6.164, 15.591], [5.492, 5.781, 6.256], [1.964, 9.177, 6.493], [7.537, 7.757, 11.108], [3.093, 9.286, 13.134], [1.657, 3.068, 8.259], [7.347, 8.009, 8.182], [2.035, 3.143, 13.061], [7.325, 4.856, 12.441], [6.373, 9.893, 6.463], [3.312, 6.881, 12.193], [2.139, 4.584, 12.225], [0.019, 9.119, 10.648], [0.985, 2.749, 5.244], [1.237, 5.369, 5.371], [8.33, 1.679, 10.047], [6.233, 7.219, 5.99], [6.572, 4.59, 5.93], [0.334, 4.105, 5.942], [8.51, 6.039, 9.763], [0.462, 7.068, 20.093], [2.308, 8.183, 21.935], [0.545, 3.25, 23.75], [4.057, 7.069, 22.222], [5.803, 5.663, 21.736], [8.788, 3.958, 14.718], [3.774, 9.802, 18.938], [7.561, 0.443, 23.687], [5.763, 6.406, 18.926], [4.053, 3.254, 23.748], [0.552, 0.441, 23.693], [4.051, 1.818, 22.224], [5.849, 3.241, 15.505], [0.557, 7.067, 22.228], [9.446, 1.951, 14.551], [7.549, 3.252, 23.746], [6.509, 10.242, 17.322], [7.402, 5.978, 14.954], [0.528, 1.778, 20.085], [3.925, 9.179, 16.04], [9.3, 4.402, 23.323], [0.266, 2.029, 16.35], [3.89, 3.282, 18.554], [2.296, 0.406, 21.738], [9.502, 0.313, 19.495], [4.807, 6.824, 17.165], [8.67, 5.303, 16.543], [2.299, 4.401, 23.323], [2.223, 6.232, 19.561], [5.801, 2.934, 21.928], [0.454, 10.31, 16.495], [4.05, 5.693, 23.69], [0.547, 1.816, 22.221], [4.063, 8.502, 23.75], [9.066, 7.402, 19.111], [3.268, 3.927, 16.718], [5.802, 4.403, 23.317], [7.557, 8.502, 23.748], [5.808, 8.186, 21.927], [4.589, 0.128, 17.382], [9.027, 0.497, 17.5], [9.3, 5.662, 21.743], [2.39, 0.55, 19.594], [8.118, 1.851, 19.572], [9.31, 9.654, 23.319], [9.311, 8.184, 21.935], [2.133, 4.328, 19.192], [8.396, 3.566, 17.53], [8.508, 9.193, 19.599], [0.562, 8.499, 23.756], [5.393, 4.547, 18.813], [7.405, 1.767, 17.612], [2.134, 2.512, 15.836], [7.552, 1.818, 22.217], [5.81, 9.651, 23.318], [10.014, 5.706, 18.109], [4.058, 6.9, 19.991], [5.804, 0.41, 21.736], [7.548, 5.695, 23.695], [7.557, 7.069, 22.223], [4.054, 0.443, 23.692], [2.298, 2.93, 21.938], [9.306, 0.409, 21.732], [2.293, 5.658, 21.74], [2.131, 0.552, 15.278], [1.241, 8.532, 15.744], [3.733, 1.971, 20.101], [7.458, 6.745, 20.09], [0.551, 5.691, 23.7], [2.308, 9.652, 23.324], [9.743, 8.351, 17.307], [9.299, 2.936, 21.93], [1.057, 7.112, 13.685], [7.586, 6.685, 17.596], [7.464, 1.4, 15.188], [5.426, 1.956, 17.915], [4.774, 5.155, 15.203], [3.307, 7.558, 16.481], [4.818, 4.76, 12.179], [4.882, 0.77, 14.894], [2.061, 7.052, 17.698], [3.484, 10.15, 14.607], [2.83, 1.511, 17.677], [8.248, 6.023, 11.484], [9.701, 10.446, 14.962], [7.839, 9.038, 15.881], [3.005, 6.594, 15.036], [9.881, 3.8, 19.51], [0.518, 8.054, 11.71], [8.854, 1.818, 12.686], [0.812, 10.188, 18.59], [0.52, 7.222, 16.798]]}, "structure_after_r2SCAN": {"cell_angstrom": [10.5, 10.5, 29.0], "elements": "Si O Si O O O O O O Si O O Si O O O Si O O O Si O O O Si O O O O O Si O Si Si Si Si Si Si O O O O O Si Si O O O Si O O Si O Si Si O O Si O Si O O O O Si O O O O O Si O O O O Hf O O O O Hf O O Hf O Hf Hf O O O O O Hf O Hf O Hf O Hf Hf Hf O Hf O Hf O Hf O Hf O O Hf O O Hf O Hf O O O O O O Hf Hf Hf Hf O O O O Hf O O O O O O O O O Hf O O La O O O La Al O O O Al O Al O La O La O O O Al", "tags": "11010110011110111000000011111010111100011100100100101001100110111001000112222112122212121111211211121212221122211211221112111221122222221111221211111111111111111111", "positions_angstrom": [[5.743, 1.963, 14.523], [9.01, 5.822, 12.724], [9.562, 9.841, 6.532], [5.297, 8.353, 12.146], [8.583, 8.67, 5.924], [0.521, 2.975, 13.888], [1.96, 1.785, 12.057], [3.155, 3.699, 8.087], [9.185, 4.072, 5.827], [3.266, 5.406, 11.545], [3.243, 0.742, 9.752], [2.99, 3.191, 14.103], [8.217, 7.522, 9.427], [2.905, 9.26, 7.819], [3.519, 8.741, 10.319], [6.227, 3.3, 10.26], [2.714, 9.753, 9.358], [1.441, 1.63, 7.522], [7.373, 2.01, 6.006], [2.531, 6.176, 7.537], [7.741, 3.559, 6.458], [5.068, 5.57, 7.816], [2.299, 7.861, 5.596], [6.284, 1.317, 8.278], [2.737, 1.989, 10.639], [1.564, 2.811, 9.834], [9.501, 8.446, 9.439], [4.009, 2.858, 11.057], [9.71, 10.322, 11.254], [8.574, 0.166, 7.549], [6.854, 8.77, 12.102], [7.752, 3.458, 8.114], [3.714, 8.406, 11.885], [7.081, 2.443, 9.198], [5.439, 3.476, 11.702], [8.405, 0.737, 11.337], [7.122, 0.737, 7.022], [2.515, 6.272, 5.919], [0.587, 4.054, 7.542], [7.494, 8.597, 13.525], [7.1, 10.229, 11.427], [3.413, 5.52, 9.949], [2.121, 0.061, 5.618], [1.067, 1.28, 5.954], [7.862, 4.988, 13.577], [4.037, 5.784, 5.442], [10.129, 0.573, 5.619], [1.165, 9.767, 9.713], [3.575, 5.255, 8.371], [0.416, 9.106, 7.043], [5.757, 2.494, 12.977], [7.108, 8.424, 6.623], [9.828, 6.228, 15.369], [5.492, 5.781, 6.256], [1.964, 9.177, 6.493], [7.459, 7.613, 10.982], [3.025, 9.368, 12.964], [1.657, 3.068, 8.259], [7.347, 8.009, 8.182], [1.845, 3.136, 12.963], [7.041, 4.604, 12.169], [6.373, 9.893, 6.463], [3.059, 6.913, 12.105], [1.951, 4.589, 12.134], [-0.015, 9.097, 10.564], [0.985, 2.749, 5.244], [1.237, 5.369, 5.371], [8.224, 1.663, 10.024], [6.233, 7.219, 5.99], [6.572, 4.59, 5.93], [0.334, 4.105, 5.942], [8.472, 5.938, 9.599], [-0.043, 7.101, 19.895], [1.792, 8.234, 21.731], [0.029, 3.301, 23.546], [3.541, 7.121, 22.018], [5.287, 5.714, 21.532], [8.462, 3.86, 14.57], [3.291, 9.817, 18.826], [7.046, 0.494, 23.483], [5.257, 6.475, 18.751], [3.537, 3.305, 23.544], [0.036, 0.492, 23.489], [3.535, 1.87, 22.02], [5.676, 3.137, 15.629], [0.041, 7.118, 22.024], [9.177, 1.888, 14.457], [7.033, 3.304, 23.542], [6.091, 10.332, 17.173], [6.958, 5.808, 14.654], [0.018, 1.853, 19.875], [3.6, 9.205, 15.895], [8.784, 4.453, 23.119], [-0.06, 1.983, 16.187], [3.458, 3.322, 18.439], [1.78, 0.457, 21.534], [8.991, 0.414, 19.266], [4.338, 6.885, 16.997], [8.232, 5.363, 16.335], [1.783, 4.453, 23.119], [1.729, 6.236, 19.391], [5.285, 2.985, 21.724], [0.158, 10.244, 16.357], [3.534, 5.744, 23.486], [0.031, 1.867, 22.017], [3.548, 8.553, 23.546], [8.597, 7.485, 18.905], [2.872, 3.923, 16.604], [5.286, 4.454, 23.113], [7.041, 8.553, 23.544], [5.292, 8.237, 21.723], [4.17, 0.132, 17.303], [8.575, 0.623, 17.297], [8.784, 5.713, 21.538], [1.9, 0.58, 19.427], [7.615, 1.952, 19.37], [8.794, 9.706, 23.115], [8.795, 8.235, 21.731], [1.676, 4.342, 19.03], [8.0, 3.672, 17.384], [8.024, 9.265, 19.335], [0.046, 8.55, 23.552], [4.973, 4.602, 18.573], [6.906, 1.899, 17.378], [1.798, 2.48, 15.702], [7.037, 1.869, 22.013], [5.294, 9.703, 23.114], [9.611, 5.829, 17.846], [3.561, 6.922, 19.797], [5.289, 0.461, 21.532], [7.032, 5.746, 23.491], [7.041, 7.12, 22.018], [3.538, 0.494, 23.488], [1.782, 2.981, 21.734], [8.79, 0.46, 21.528], [1.778, 5.709, 21.536], [1.825, 0.523, 15.118], [1.019, 8.445, 15.67], [3.229, 2.003, 19.945], [6.984, 6.807, 19.856], [0.035, 5.742, 23.496], [1.793, 9.703, 23.12], [9.404, 8.434, 17.098], [8.783, 2.988, 21.726], [0.746, 6.968, 13.554], [7.171, 6.786, 17.327], [7.191, 1.317, 15.031], [4.957, 1.958, 17.88], [4.424, 5.118, 15.215], [2.809, 7.618, 16.258], [4.646, 4.874, 12.225], [4.585, 0.828, 14.767], [1.652, 6.965, 17.518], [3.231, 10.199, 14.463], [2.409, 1.502, 17.526], [8.034, 5.811, 11.259], [9.433, 10.382, 14.832], [7.49, 9.171, 15.757], [2.681, 6.541, 14.846], [9.351, 3.882, 19.363], [0.429, 8.01, 11.62], [8.621, 1.694, 12.598], [0.336, 10.218, 18.449], [0.083, 7.157, 16.681]]}, "run_times": ["melt and quench of 2 cells with the learned potential PET-MAD, 64 runs (164 atoms): 2,289 to 4,539 s each on 4 vCPUs (AMD EPYC, Intel Xeon).", "r²SCAN relaxation, 128 runs (164 atoms): 127 to 995 s each on 16 vCPUs (AMD EPYC, Intel Xeon).", "HSE06 single point, 4 runs (164 atoms): 463 to 758 s each on 16 vCPUs (AMD EPYC)."]}